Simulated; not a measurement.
{"formula": "Ca2Cu2HfS5", "space_group": "C2/m", "property": "spin–orbit splittings at the band edges", "method": {"name": "r²SCAN with spin–orbit coupling", "program": "dft", "known_error": "In our tests on 11 semiconductors with no atom heavier than tellurium, r²SCAN's split-off energies were typically 5% under the measured ones (in Carrier and Wei, arXiv:cond-mat/0403409), while its gaps are usually too narrow, and its spin splittings have had only one test against measurement (Sakano et al., arXiv:1205.3005)."}, "notes": ["The bands, and so the gap, were made self-consistent with spin–orbit coupling, with no atom moved.", "The crystal has an inversion, which with time reversal keeps every level twofold, so no band's spins are split.", "Coordinates of k are in the reciprocal axes of the conventional cell.", "The remaining notes are on the crystal's structure and ground state.", "r²SCAN puts Cu's and Ag's filled d levels too high, so such a compound's gap is typically 0.6 to 1.1 eV too narrow, and can close."], "structure": {"cell": {"a": 12.538, "b": 3.761, "c": 9.156, "beta": 116.61}, "sites": [["Ca", "4i", 0.1669, 0, 0.7069], ["Cu", "4i", 0.4364, 0, 0.7011], ["Hf", "2a", 0, 0, 0], ["S", "2d", 0, 0.5, 0.5], ["S", "4i", 0.1654, 0, 0.2931], ["S", "4i", 0.3837, 0, 0.0624]], "relaxed_in": "r²SCAN", "starting_structure": "a calculated one, made by putting other elements into a structure from the Materials Project or the Crystallography Open Database and relaxing it with the learned potential PET-OMat"}, "values": {"r²SCAN_gap_without_the_coupling_eV": 0.38, "r²SCAN_gap_with_the_coupling_eV": 0.38, "valence_top_at": "Γ", "conduction_bottom_at": "zone-boundary point k = (1, 0, 0)", "valence_spin_splitting_meV": 0, "valence_spin_splitting_coefficient_α_eV_Å": 0, "conduction_spin_splitting_meV": 0, "conduction_spin_splitting_coefficient_α_eV_Å": 0}, "ground_state": {"method": "r²SCAN", "program": "dft", "energy_above_hull_meV_per_atom": 18, "magnetic_order": "none"}, "notes_on_the_results": {"notes": ["Without the coupling, neither edge is a threefold level that lies clear of the other bands, so no split-off energy is given."]}, "run_times": {"this_property": ["r²SCAN+SOC single point with band energies (10 atoms, 108 k-points, with a search for the band edges over many further k-points): 19 s on 16 vCPUs (AMD EPYC)."]}}